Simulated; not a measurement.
{"formula": "Ho2Mo2C3", "space_group": "C2/m", "property": "optical response and colour of a metal", "method": {"name": "r²SCAN", "program": "our DFT code", "known_error": "In our tests on 21 metals, its reflectance near 633 nm missed the measured one by 4 percentage points in the median, but by 19 to 28 in copper, TiN and AuAl₂, and in an earlier test by 38 in VN."}, "notes": ["The spectrum is that of independent particles, without local fields or spin–orbit coupling. The free electrons' damping isn't calculated, but taken as 0.1 eV. The transitions between bands are smeared by 0.1 eV, and their lifetimes, which would smooth peaks and dips, are left out.", "A reflectance is a flat surface's at normal incidence, and the colour is that of its mirror reflection in daylight. They and ε are means over polarisations. The film is free-standing and has that mean ε, and the sunlight is AM1.5G. The sphere is far smaller than the wavelength, and a value for a range is a mean over photon energy.", "The 4f electrons of Ho are held in the core, so every transition from or to them is missing.", "The lowest plasmon is taken as the first energy at which ε₁ rises through zero with an ε₂ under 2, or under 5 if that zero is sharp. The strongest peak of energy loss can lie far higher. Over 8 eV ε₁ often grazes zero, so the plasmon can be many eV wide, and another zero could have counted. Its energy hasn't been tested against measurement.", "The remaining notes are on the crystal's structure and ground state.", "Ho is calculated as trivalent, with its 4f electrons held in the core, so their moment and levels are left out. Its PAW file is pslibrary's, regenerated with an added f projector that was set by agreement with VASP."], "structure": {"cell": {"a": 11.26, "b": 3.376, "c": 5.662, "beta": 107.89}, "sites": [["Ho", "4i", 0.3862, 0, 0.6799], ["Mo", "4i", 0.1499, 0, 0.8743], ["C", "2a", 0, 0, 0], ["C", "4i", 0.2719, 0, 0.2426]], "relaxed_in": "r²SCAN", "starting_structure": "a calculated one from the Materials Project"}, "values": {"unscreened_plasma_energy_of_free_electrons_eV": 2.62, "least_unscreened_plasma_energy_over_polarisations_eV": 2.06, "polarisation_of_plasmon_and_onset": "in the direction in which the crystal conducts best", "lowest_plasmon_eV": 17.54, "interband_onset_eV": null, "reflectance_percent": {"450 nm": 42, "550 nm": 42, "633 nm": 44, "650 nm": 45}, "permittivity_at_633_nm": {"ε1": 4.3, "ε2": 14}, "interband_ε2": {"0.5 eV": 35, "0.75 eV": 35, "1 eV": 24, "1.25 eV": 25, "1.5 eV": 18, "2 eV": 13, "3 eV": 13, "5 eV": 9.1}, "colour_CIELAB": {"L*": 71, "a*": 1, "b*": 0, "C*": 1}, "sunlight_absorbed_by_an_opaque_piece_percent": 52, "daylight_through_a_10_nm_film_percent": 32, "width_of_hyperbolic_range_eV": 0.0, "absorption_of_a_small_sphere_in_water_um2_per_um3": {"400 to 700 nm": 14, "700 to 1350 nm": 6.3}, "mean_interband_ε2_from_800_to_2500_nm": 27}, "ground_state": {"method": "r²SCAN", "program": "our DFT code", "energy_above_hull_meV_per_atom": 31, "magnetic_order_without_4f_moments": "none"}, "notes_on_the_results": {"notes": ["The free electrons' plasma energy is 2.62 eV (3.1 at 32° from c, 2.6 along b and 2.1 at 50° from a). The plasmon is given for light polarised in the direction in which the crystal conducts best. That polarisation's ε₁ first rises through zero at 1.33 eV, but with an ε₂ of 17 that is too damped to count as a plasmon. The lowest zero that is sharp, or has little loss, is the plasmon at 17.54 eV.", "For light polarised in the direction in which the crystal conducts best, the ε₂ of the transitions between bands is already over 1 at 0.3 eV, the lowest energy that is looked at, so no onset is given. A clear window, in which it stays under 1 just above the plasmon, is looked for only where the plasmon lies under 5 eV.", "At 633 nm, by axis, ε is −0.20 + 13i at 45° from c, 5.4 + 15i along b and 7.8 + 12i at 27° from a. Depending on the polarisation, the reflectance runs from 40 to 47%, a contrast of 7 points.", "The absorption of a small sphere of it in water has no strong, clear peak between 0.5 and 5 eV, but rises to 36 μm² per μm³ by 5 eV. The sphere's plasmon needs ε₁ near −3.5 and a small ε₂.", "From 5.19 eV to 7.81 eV, ε₁ is negative for one polarisation and positive for another, and that is the widest of several such stretches. But to count as hyperbolic it has to be larger in size than ε₂ in both, and no such range is 0.05 eV wide. Within that stretch it comes nearest at 6.41 eV, where ε is −2.2 + 8.8i at 7° from a and 2.6 + 9.9i nearly perpendicular to the ab plane.", "The remaining notes are on the crystal's structure and ground state.", "The crystal lies 31 meV per atom above another structure of this formula, a measured one (COD 1521828) in space group C2/m too but with its atoms arranged differently."]}, "run_times": {"this_property": ["Our DFT code, r²SCAN single point with independent-particle optics (7 atoms, 648 k-points, 52 empty bands): 36 min on 4 vCPUs (AMD EPYC)."]}}